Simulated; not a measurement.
{"material": "a (100) superlattice of rutile TiO₂ and ZrO₂, with 2 and 2 planes of cations in turn, stress-free", "wanted": "its permittivity, soft modes and gap, as a capacitor's dielectric", "series": ["a (100) superlattice of rutile TiO₂ and another oxide, with 2 and 2 planes of cations in turn, stress-free: that oxide changes", "a (hkl) superlattice of rutile TiO₂ and ZrO₂, with 2 and 2 planes of cations in turn, stress-free: the layers' plane changes", "a (100) superlattice of rutile TiO₂ and ZrO₂, stress-free: the number of planes of each changes"], "method": "Plane-wave PAW DFT in VASP 6.6.1 (a patched build, r10), at 0 K and without spin, in a neutral periodic cell, Ti₄Zr₄O₁₆. It has a cutoff of 600 eV, mostly the GW potentials, a correction for Pulay stress, and 12 k-points, moved a quarter of a step off Γ. The learned potential PET-MAD searched for distortions from 34 shaken starts, and PBEsol relaxed its lowest 2 minima and went on from the lowest. Each functional relaxed the atoms and the lattice itself, and went on downhill wherever a vibration at Γ was unstable, alone or with a strain, whose stiffness was taken from the learned potential. So only distortions with this cell's period were tried. Force constants are by central differences: along all 69 directions in PBEsol, and along the soft and polar ones (13 in r²SCAN+rVV10 and 13 in the LDA) in the others, with PBEsol's between the rest. Optical permittivities and Born charges are by perturbation theory, which VASP doesn't have for meta-GGAs. So each permittivity that is labelled r²SCAN+rVV10 has that functional's structure and forces, but PBEsol's optical part and Born charges on that structure. For fields of 1 MV/cm, the atoms are relaxed at fixed strain under the field's forces on their zero-field Born charges, with the symmetry that the field leaves. Gaps are on a finer mesh through Γ. A hybrid's is for the r²SCAN+rVV10 structure, as PBEsol's gap there plus the hybrid's change from it on a coarse mesh. The dielectric-dependent hybrid is PBE0 with its share of exact exchange set to 1 over PBEsol's mean optical permittivity there.", "definitions": "Permittivities are relative and at fixed strain, for one domain with classical ions at 0 K, and have no part from moving walls, hopping defects or carriers. a, b and c are the conventional axes of the ideal rutile structure, as this cell deforms them. Where it shears them, values along a, b and c are along the three perpendicular directions that lie nearest to them. A mean is a third of the trace. A numerical range is for every force constant being 0.1 eV/Å² stiffer or softer, and a permittivity is given as over a value where a direction that carries a dipole is too flat to resolve. The permittivity between two fields is the change in electric displacement over the change in field, each applied to the relaxed cell. An axis's soft mode is the lowest transverse vibration that gives at least a tenth of the ions' permittivity along it, or else the one that gives most. Where several give about a tenth, a slight change in the forces can change which that is. A negative frequency is an imaginary one. A polar distortion is one that allows a polarisation which the ions on their ideal sites wouldn't, and may be only a dopant's off-centring. Shifts are from the nearest ideal sites, less the anions' mean shift. Their polarisation has no part from the electrons, and includes that of the atoms that move around a dopant or vacancy, which isn't ferroelectricity. Space groups hold within 0.012 Å, and coordinations are Hoppe's effective ones. A cell's framework is the bonds of the cations on Ti's sites, up to 1.3 times each one's mean length. The cell counts as its phase while it keeps most of the ideal framework's bonds, gains few others, and keeps roughly its shape, so it may be tilted, distorted, or rebuilt around a dopant.", "known_errors": ["Against measurements, where the first method is judged by marks that were set beforehand. In these checks alone, a cell with any polar distortion counts as having a 1/ε of 0, since none of the measured crystals is ferroelectric.", "1/ε of rutile, anatase, SnO₂ and GeO₂ at room temperature, in r²SCAN+rVV10, PBEsol and the LDA: 7 values are off by a mean 27%, 31% and 21%, or with signs −23%, −31% and −19% (mark 20%). That misses.", "1/ε of rutile, titanates and BaZrO₃ under 50 K, in r²SCAN+rVV10, PBEsol and the LDA: 6 values are off by a mean 32%, 49% and 31%, or with signs −27%, −49% and −2.7% (mark 20%). That misses.", "1/ε between undoped oxides or their axes, in r²SCAN+rVV10, PBEsol and the LDA: 20 changes are off by 23%, 24% and 26% of their mean size (mark 50%); the sign is right in 20, 20 and 20 of 20 (mark 80%). That passes. Scored again afterwards, with each polar cell's own permittivity: 20 changes are off by 24%, 26% and 26% of their mean size; the sign is right in 20, 19 and 20 of 20.", "SrTiO₃'s permittivity between ±1 MV/cm at room temperature, from a fit that is probably extrapolated, and which of two directions in rutile a field lowers more, in r²SCAN+rVV10, PBEsol and the LDA: 1 value is off by 39%, 54% and 17%, or with signs 39%, 54% and 17% (mark 30%); the sign is right in 1, 1 and 1 of 1 (mark 100%). That misses.", "Undoped oxides' soft modes at room temperature, in r²SCAN+rVV10, PBEsol and the LDA: 11 values are off by a mean 17%, 27% and 15%, or with signs −14%, −27% and −9% (mark 15%). That misses.", "Undoped oxides' lattice constants at room temperature, in r²SCAN+rVV10, PBEsol and the LDA: 12 values are off by a mean 0.2%, 0.3% and 1.2%, or with signs −0.2%, −0.3% and −1.2% (mark 0.5%). That passes.", "Undoped oxides' optical permittivity, which for the first method is PBEsol's on its structure, in r²SCAN+rVV10, PBEsol and the LDA: 7 values are off by a mean 15%, 16% and 15%, or with signs 15%, 16% and 15% (mark 10%). That misses.", "Undoped oxides' gaps, mostly optical ones, in HSE06, the dielectric-dependent hybrid, r²SCAN+rVV10, PBEsol and the LDA: 18 values are off by a mean 8%, 6%, 29%, 42% and 40%, or with signs −2.6%, 3.0%, −29%, −42% and −40% (mark 10%); 11 changes are off by 38%, 20%, 38%, 48% and 43% of their mean size (mark 50%); the sign is right in 10, 11, 10, 9 and 10 of 11 (mark 80%). That passes.", "No superlattice has a check against measurements.", "Undoped rutile TiO₂ is much too soft here. Its permittivity in r²SCAN+rVV10 is about 270 along a and 440 along c, against a measured 90 and 167 at room temperature, and 115 and 251 at 4 K (Samara and Peercy). So it probably turns polar too readily with strain or dopants. In PBEsol even the stress-free crystal distorts, by its vibration at (½, ½, ¼), which the real one doesn't.", "A ferroelectric cell's permittivity is that of one frozen domain. So a dopant or strain that makes it more polar can lower it here, and yet raise it at room temperature, by bringing the Curie point nearer. No such permittivity has a check against measurements.", "A finer k-mesh moved a soft mode's force constant by up to 0.1 eV/Å² in rutile, anatase and SrTiO₃, which is about 3% of a permittivity of 100, and 30% of one of 1,000. Equivalent axes can differ by as much. Four cases were repeated whole on finer meshes, which moved their gaps by under 1%.", "In the first 63 repeats in Quantum ESPRESSO, with other potentials, PBEsol's 1/ε differed by a median 3%. Soft crystals differed more: KTaO₃'s permittivity was about 330 here and 2,500 there, and BaO's 109 and 75.", "The learned potential slightly favours polar forms. Of the first 135 cells that were searched again from another seed, two ended lower, by 1 and 4 meV per formula unit. "], "doubts": ["Some of these results are doubtful; see the notes after them."], "static_permittivity_normal_to_the_layers": {"r²SCAN+rVV10": 43.8, "PBEsol": 45.1, "LDA": 43.1}, "static_permittivity_along_a_b_c": {"r²SCAN+rVV10": [43.8, 48.6, 36.4], "PBEsol": [45.1, 48.9, 34.8], "LDA": [43.1, 46.9, 38.7]}, "mean_static_permittivity": {"r²SCAN+rVV10": 42.9, "PBEsol": 42.9, "LDA": 42.9}, "principal_static_permittivities": {"r²SCAN+rVV10": [34.8, 43.8, 50.2], "PBEsol": [33.6, 45.1, 50.1], "LDA": [36.2, 43.1, 49.4]}, "optical_permittivity_along_a_b_c": {"PBEsol on the r²SCAN+rVV10 structure": [5.84, 5.93, 6.25], "PBEsol": [5.8, 5.88, 6.15], "LDA": [5.87, 5.97, 6.31]}, "normal to the layers": {"static_permittivity's_numerical_range": {"r²SCAN+rVV10": [43.1, 44.6], "PBEsol": [44.3, 45.9], "LDA": [42.4, 43.9]}, "permittivity_between_fields_of_±1_MV_per_cm": {"r²SCAN+rVV10": 43.8, "PBEsol": 44.8, "LDA": 43.4}, "polarisation_gained_in_each_field_uC_per_cm2": {"r²SCAN+rVV10": [3.79, 3.79], "PBEsol": [3.88, 3.88], "LDA": [3.75, 3.75]}, "energy_stored_in_each_field_J_per_cm3": {"r²SCAN+rVV10": [1.88, 1.88], "PBEsol": [1.93, 1.93], "LDA": [1.88, 1.88]}}, "soft_mode_along_a_b_c_per_cm": {"r²SCAN+rVV10": [183, 165, 244], "PBEsol": [177, 161, 235], "LDA": [176, 160, 243]}, "its_share_of_the_ions'_permittivity": {"r²SCAN+rVV10": [0.25, 0.15, 0.21], "PBEsol": [0.31, 0.16, 0.12], "LDA": [0.18, 0.17, 0.24]}, "the_cell's_lowest_and_highest_optical_vibration_per_cm": {"PBEsol": [88, 813]}, "gap_eV": {"r²SCAN+rVV10": 2.78, "PBEsol": 2.42, "LDA": 2.36, "HSE06": 3.97, "dielectric-dependent hybrid": 3.92}, "dielectric-dependent_hybrid's_share_of_exact_exchange": 0.166, "space_group": {"r²SCAN+rVV10": "Pc, with a polar distortion", "PBEsol": "Pc, with a polar distortion", "LDA": "Pc, with a polar distortion"}, "a_b_c_A": {"r²SCAN+rVV10": [4.716, 4.705, 3.154], "PBEsol": [4.716, 4.707, 3.147], "LDA": [4.679, 4.668, 3.119]}, "angles_deg": {"r²SCAN+rVV10": [89.8, 90.0, 90.0], "PBEsol": [89.8, 90.0, 90.0], "LDA": [89.8, 90.0, 90.0]}, "volume_per_formula_unit_A3": {"r²SCAN+rVV10": 34.99, "PBEsol": 34.93, "LDA": 34.07}, "mean_polar_shift_of_Ti_along_a_b_c_A": {"r²SCAN+rVV10": [0.0, -0.008, 0.223], "PBEsol": [0.0, -0.007, 0.241], "LDA": [0.0, 0.001, 0.208]}, "polarisation_of_the_ions'_shifts_by_formal_charges_uC_per_cm2": {"r²SCAN+rVV10": 21.5, "PBEsol": 23.4, "LDA": 20.4}, "what_explains_them_in_r²SCAN+rVV10": {"by_element": {"Ti": {"mean_bond_A": 1.93, "shortest_bond_A": 1.844, "coordination": 5.0, "largest_shift_A": 0.24, "mean_PBEsol_born_charge_along_a_b_c_e": [5.29, 5.96, 5.99]}, "Zr": {"mean_bond_A": 2.087, "shortest_bond_A": 2.07, "coordination": 6.0, "largest_shift_A": 0.09, "mean_PBEsol_born_charge_along_a_b_c_e": [6.27, 5.71, 6.49]}, "O": {"largest_shift_A": 0.14, "mean_PBEsol_born_charge_along_a_b_c_e": [-2.89, -2.92, -3.12]}}, "framework's_bonds": {"ideal": 48, "lost": 0, "new": 0}, "valence_edge": {"over_the_mean_potential_at_the_oxygen_cores_eV": 122.46, "elements'_shares": {"O": 0.99}}, "conduction_edge": {"over_the_mean_potential_at_the_oxygen_cores_eV": 125.24, "elements'_shares": {"Ti": 0.9, "O": 0.06}}}, "changes": {"from": "rutile TiO₂, stress-free", "1000 over the mean static permittivity": {"r²SCAN+rVV10": 20.2, "PBEsol": 21.2, "LDA": 19.2, "methods_agree_on_the_sign": "yes"}, "the gap, in eV": {"r²SCAN+rVV10": 0.57, "PBEsol": 0.55, "LDA": 0.52, "HSE06": 0.57, "dielectric-dependent hybrid": 0.92, "methods_agree_on_the_sign": "yes"}}, "r²SCAN+rVV10_structure": {"cell_A": [[0.0, 4.705, 0.008], [0.0, 0.01, 6.307], [9.432, 0.0, 0.0]], "fractional_positions": {"Ti": "0.9974 0.0292 0.0083; 0.4974 0.2792 0.2417; 0.9974 0.5292 0.0083; 0.4974 0.7792 0.2417", "Zr": "0.0059 0.9955 0.4912; 0.5059 0.2455 0.7588; 0.0059 0.4955 0.4912; 0.5059 0.7455 0.7588", "O": "0.2963 0.9920 0.1476; 0.6824 0.9941 0.3363; 0.7963 0.2420 0.1024; 0.2107 0.2442 0.3895; 0.2963 0.4920 0.1476; 0.6824 0.4941 0.3363; 0.7963 0.7420 0.1024; 0.2107 0.7442 0.3895; 0.3074 0.9952 0.6559; 0.7107 0.9942 0.8605; 0.8074 0.2452 0.5941; 0.1824 0.2441 0.9137; 0.3074 0.4952 0.6559; 0.7107 0.4942 0.8605; 0.8074 0.7452 0.5941; 0.1824 0.7441 0.9137"}}, "notes_on_the_results": {"doubts": ["In r²SCAN+rVV10, PBEsol and the LDA the cell is polar, so its permittivity may be a frozen ferroelectric's, and far from that at room temperature."]}, "run_times": ["a search with the learned potential PET-MAD (24 atoms): 86 s on 16 vCPUs (AMD EPYC).", "PBEsol relaxation in VASP, 3 runs (24 atoms): 179 to 247 s each on 16 vCPUs (AMD EPYC, Intel Xeon).", "PBEsol forces on displaced atoms in VASP, 3 runs (24 atoms): 789 to 1,091 s each on 16 vCPUs (AMD EPYC).", "r²SCAN+rVV10 relaxation in VASP (24 atoms): 800 s on 16 vCPUs (AMD EPYC).", "PBEsol permittivity and Born charges by perturbation theory in VASP, 2 runs (24 atoms): 829 to 1,025 s each on 16 vCPUs (AMD EPYC).", "r²SCAN+rVV10 forces on displaced atoms in VASP, 3 runs (24 atoms): 538 to 753 s each on 16 vCPUs (AMD EPYC).", "r²SCAN+rVV10 relaxation under constant forces in VASP (24 atoms): 738 s on 16 vCPUs (Intel Xeon).", "r²SCAN+rVV10 levels on a fine mesh in VASP (24 atoms): 1,001 s on 16 vCPUs (AMD EPYC).", "PBEsol relaxation under constant forces in VASP (24 atoms): 192 s on 16 vCPUs (AMD EPYC).", "PBEsol levels on a fine mesh in VASP, 2 runs (24 atoms): 355 to 546 s each on 16 vCPUs (AMD EPYC).", "LDA relaxation in VASP (24 atoms): 275 s on 16 vCPUs (AMD EPYC).", "LDA forces on displaced atoms in VASP (24 atoms): 944 s on 16 vCPUs (AMD EPYC).", "LDA permittivity and Born charges by perturbation theory in VASP (24 atoms): 954 s on 16 vCPUs (AMD EPYC).", "LDA relaxation under constant forces in VASP (24 atoms): 251 s on 16 vCPUs (AMD EPYC).", "LDA levels on a fine mesh in VASP (24 atoms): 441 s on 16 vCPUs (AMD EPYC).", "HSE06 single point in VASP (24 atoms): 573 s on 32 vCPUs (AMD EPYC).", "dielectric-dependent hybrid single point in VASP (24 atoms): 515 s on 32 vCPUs (Intel Xeon)."]}